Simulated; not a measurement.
{"formula": "Ge7Si25", "space_group": "P1", "property": "band gap under pressure", "method": {"name": "r²SCAN, from cells of slightly less and more volume with the shape and atoms relaxed, at 0 K", "program": "dft", "known_error": "In our tests of r²SCAN on nine mostly stiff crystals without moments, the gap's dE/d ln V was on average 1.0 eV from the measured one and its dE/dP 7 meV per GPa, though a soft crystal's error per GPa can be many times that."}, "values": {"gap_slope_with_pressure_meV_per_GPa": -17.0, "gap_slope_with_log_volume_eV": 1.55, "least_direct_gap_slope_with_log_volume_eV": 1.62, "hydrostatic_bulk_modulus_GPa": 91.6}, "structure": {"cell": {"a": 7.762, "b": 8.677, "c": 11.642, "alpha": 107.35, "beta": 90.01, "gamma": 116.57}, "sites": [["Ge", "1a", 0, 0, 0], ["Ge", "1a", 0.0375, 0.5658, 0.1286], ["Ge", "1a", 0.309, 0.1231, 0.747], ["Ge", "1a", 0.4374, 0.3738, 0.2505], ["Ge", "1a", 0.5945, 0.1821, 0.875], ["Ge", "1a", 0.6874, 0.8759, 0.2529], ["Ge", "1a", 0.7506, 0.5036, 0], ["Si", "1a", 0.0639, 0.6243, 0.7502], ["Si", "1a", 0.0932, 0.19, 0.8745], ["Si", "1a", 0.1254, 0.2509, 0.5012], ["Si", "1a", 0.1536, 0.8068, 0.6235], ["Si", "1a", 0.1919, 0.8805, 0.2548], ["Si", "1a", 0.2166, 0.4372, 0.377], ["Si", "1a", 0.2522, 0.4998, 0.9981], ["Si", "1a", 0.2821, 0.0585, 0.1259], ["Si", "1a", 0.3451, 0.687, 0.8748], ["Si", "1a", 0.3745, 0.7493, 0.5008], ["Si", "1a", 0.4083, 0.3161, 0.6234], ["Si", "1a", 0.4684, 0.9411, 0.38], ["Si", "1a", 0.499, 0.9956, 0.0025], ["Si", "1a", 0.5281, 0.5622, 0.1241], ["Si", "1a", 0.5626, 0.6259, 0.7488], ["Si", "1a", 0.6278, 0.2527, 0.5021], ["Si", "1a", 0.657, 0.8115, 0.6237], ["Si", "1a", 0.7219, 0.4376, 0.3766], ["Si", "1a", 0.7805, 0.0645, 0.1269], ["Si", "1a", 0.815, 0.1227, 0.7478], ["Si", "1a", 0.8432, 0.6866, 0.8707], ["Si", "1a", 0.8755, 0.748, 0.5001], ["Si", "1a", 0.9077, 0.3129, 0.6261], ["Si", "1a", 0.9374, 0.3735, 0.2525], ["Si", "1a", 0.9726, 0.9389, 0.3784]], "relaxed_in": "r²SCAN", "starting_structure": "a calculated one from the Open Quantum Materials Database"}, "ground_state": {"method": "r²SCAN", "program": "dft", "energy_above_hull_meV_per_atom": 6, "band_gap_eV": 0.73, "magnetic_order": "none"}, "notes_on_the_results": {"notes": ["With 2% less and more volume (steps of 0.02 in ln V), and the shape and atoms relaxed, the pressure changes by +1.91 and −1.75 GPa, which is a bulk modulus of 91.6 GPa. Each 1% of volume changes a by 0.34%, b by 0.34% and c by 0.33%, and the angles too.", "The r²SCAN gap changes by −32 meV when squeezed and by +30 meV when stretched, so dE/d ln V is 1.55 eV and dE/dP is −17.0 meV per GPa.", "The least direct gap changes by −33 meV when squeezed and by +32 meV when stretched, so its dE/d ln V is 1.62 eV and its dE/dP is −17.7 meV per GPa.", "The remaining notes are on the crystal's structure and ground state.", "At its size, the gap in r²SCAN is typically 20 to 40% too narrow, by our tests, and can be under half the real one."]}, "run_times": {"this_property": ["r²SCAN relaxation in a fixed cell, 9 runs (32 atoms, 75 k-points): from 39 s (1 step) to 1.7 min (4 steps) on 16 vCPUs (AMD EPYC), summing to 11 min.", "r²SCAN single point with band energies, 3 runs (32 atoms, 48 k-points): from 38 s to 50 s (both of those: bands at 54 k-points) on 16 vCPUs (AMD EPYC), summing to 2.1 min.", "Together these used 3.4 vCPU-hours."]}}